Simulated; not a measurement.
{"formula": "Na3Eu(CO3)3", "space_group": "Ama2", "property": "dielectric response", "method": {"name": "r²SCAN finite displacements for the vibrations and the Born charges, by forces and Berry phases, and HSE06 perturbation theory for the electronic permittivity, at 0 K, in its magnetic order and averaged over that order's domains", "program": "dft", "known_error": "In our tests of this method on magnetic insulators in which HSE06 gave a value, most of them with a U, the electronic permittivity was typically 5% from the measured one (12 crystals, whose mean errors reached 10%), and the static one typically 7% (15, many measured at room temperature, whose mean errors reached 21%)."}, "notes": ["Perturbation theory here doesn't take r²SCAN with spin, so the electronic permittivity is HSE06's, on the same structure. In our tests HSE06's electronic permittivity was 5% below the measured one in MnO, but 20 and 51% above it in two compounds of Eu.", "The indices and the reflectance, at normal incidence, hold well below the gap and above the vibrations, and the polarisability is by Clausius and Mossotti's relation. A single permittivity is a mean over directions, and the single index and the reflectance follow from the mean electronic permittivity. The principal indices are listed lowest first, and the birefringence is their spread.", "Tensors have x along a and y in the plane of a and b, and a Born tensor is that of the atom at its site's listed position, with a row for each direction of the field. An element's sites are numbered in the structure's order.", "The listed frequencies are harmonic, at Γ and transverse, with each degenerate set given once. Stability away from Γ wasn't calculated.", "The static permittivity is for a cell that keeps its shape, so it leaves out any part from a piezoelectric strain.", "The remaining notes are on the crystal's structure and ground state.", "r²SCAN puts Eu's filled 4f levels too high, which narrows the gap of a compound of divalent Eu or closes it, and its volume can be 5% too small. It also binds trivalent Eu too weakly, by about 0.6 eV for each Eu atom beyond its usual error, in our test against measurement.", "Beside the open 4f shell of trivalent Ce, Eu or Yb, the gap in r²SCAN usually opens at the 4f levels, and was 4 to 8 times too narrow in our tests on five oxides.", "r²SCAN can choose the wrong magnetic order, or give one to a crystal that really has none."], "caution": "Some of these results are doubtful; see the notes after them.", "structure": {"cell": {"a": 9.941, "b": 11.006, "c": 7.144}, "sites": [["Na", "4a", 0, 0, 0], ["Na", "4b", 0.25, 0.0164, 0.3189], ["Na", "4b", 0.25, 0.2936, 0.4327], ["Eu", "4b", 0.25, 0.2266, 0.9293], ["C", "4b", 0.25, 0.0105, 0.703], ["C", "8c", 0.0011, 0.2976, 0.7582], ["O", "4b", 0.25, 0.0076, 0.8858], ["O", "4b", 0.25, 0.1146, 0.6231], ["O", "4b", 0.25, 0.4118, 0.1094], ["O", "8c", 0.0098, 0.1984, 0.8507], ["O", "8c", 0.1101, 0.3584, 0.7273], ["O", "8c", 0.1127, 0.1624, 0.2011]], "relaxed_in": "r²SCAN", "starting_structure": "a measured one from the Crystallography Open Database"}, "values": {"static_permittivity": 7.35, "electronic_permittivity": 2.5, "ionic_permittivity": 4.85, "refractive_index": 1.58, "principal_refractive_indices": [1.55, 1.586, 1.607], "birefringence": 0.057, "reflectance_below_the_gap": 0.051, "electronic_polarisability_Å3_per_formula_unit": 15.6, "static_permittivity_tensor": [[8.99, 0, 0], [0, 6.21, 0], [0, 0, 6.85]], "electronic_permittivity_tensor": [[2.58, 0, 0], [0, 2.51, 0], [0, 0, 2.4]], "born_charges_e": [{"site": "Na1", "mean": 1.16, "tensor": [[1.0, 0.03, 0], [0.17, 1.36, 0], [0, 0, 1.12]]}, {"site": "Na2", "mean": 1.13, "tensor": [[1.06, 0, 0], [0, 1.25, 0.03], [0, -0.01, 1.07]]}, {"site": "Na3", "mean": 1.17, "tensor": [[1.32, 0, 0], [0, 1.04, -0.23], [0, -0.1, 1.16]]}, {"site": "Eu", "mean": 3.68, "tensor": [[4.0, 0, 0], [0, 3.42, 0.77], [0, 0.49, 3.62]]}, {"site": "C1", "mean": 2.2, "tensor": [[0.23, 0, 0], [0, 3.66, 0.77], [0, 0.72, 2.71]]}, {"site": "C2", "mean": 2.1, "tensor": [[3.41, -0.55, 0.76], [0.22, 1.79, -0.86], [0.84, -1.22, 1.11]]}, {"site": "O1", "mean": -1.54, "tensor": [[-0.71, 0, 0], [0, -1.77, -0.19], [0, -0.16, -2.14]]}, {"site": "O2", "mean": -1.34, "tensor": [[-0.55, 0, 0], [0, -2.13, 0.02], [0, 0.03, -1.34]]}, {"site": "O3", "mean": -1.76, "tensor": [[-0.64, 0, 0], [0, -2.98, -1.4], [0, -1.31, -1.66]]}, {"site": "O4", "mean": -1.33, "tensor": [[-1.56, -0.05, -0.12], [-0.02, -1.36, 0.49], [-0.27, 0.63, -1.07]]}, {"site": "O5", "mean": -1.32, "tensor": [[-1.76, 0.01, -0.38], [-0.51, -1.31, 0.25], [-0.1, 0.34, -0.88]]}, {"site": "O6", "mean": -1.81, "tensor": [[-2.95, 0.58, 1.05], [0.28, -1.05, -0.11], [1.01, -0.22, -1.43]]}], "infrared_active_frequencies_cm-1": [76, 77, 90, 114, 122, 125, 131, 131, 136, 141, 149, 150, 152, 157, 160, 165, 171, 175, 176, 179, 181, 184, 190, 196, 202, 204, 208, 214, 220, 226, 232, 232, 237, 242, 250, 251, 259, 262, 275, 280, 281, 297, 309, 338, 673, 677, 683, 685, 690, 713, 721, 721, 729, 732, 839, 846, 852, 853, 1076, 1076, 1083, 1096, 1096, 1398, 1403, 1430, 1438, 1459, 1470, 1483, 1484, 1491, 1553], "permittivity_that_each_adds": [0.01, 0.01, 0.03, 0.29, 0.43, 0.01, 0.01, 0.11, 0.02, 0.05, 0.13, 0.09, 0.21, 0.24, 0.0, 0.0, 0.06, 0.0, 0.05, 0.41, 0.0, 0.32, 0.0, 0.27, 0.01, 0.01, 0.12, 0.02, 0.0, 0.1, 0.01, 0.08, 0.05, 0.17, 0.15, 0.46, 0.1, 0.33, 0.0, 0.01, 0.03, 0.0, 0.04, 0.01, 0.0, 0.0, 0.0, 0.0, 0.0, 0.01, 0.0, 0.0, 0.0, 0.0, 0.0, 0.01, 0.0, 0.0, 0.0, 0.0, 0.01, 0.0, 0.0, 0.0, 0.04, 0.08, 0.0, 0.1, 0.01, 0.06, 0.03, 0.02, 0.0], "other_optical_frequencies_cm-1": [74, 79, 112, 129, 147, 153, 163, 183, 206, 211, 223, 243, 301, 683, 717, 843, 845, 1084, 1419, 1457], "highest_polar_longitudinal_frequency_cm-1": 1582}, "ground_state": {"method": "r²SCAN", "program": "dft", "energy_above_hull_meV_per_atom": 0, "magnetic_order": "ferromagnetic", "kind_of_order_is_decided_in_this_method": false}, "notes_on_the_results": {"notes": ["Of the 4.85 that the ions add to the mean permittivity, 0.46 comes from the vibration at 251 cm⁻¹ (kinetic energy 61% O, 18% Na and 12% C), 0.43 from that at 122 cm⁻¹ (67% O, 18% Na and 12% C) and 0.41 from that at 179 cm⁻¹ (47% Na, 35% O and 13% Eu). The lowest vibration that adds 0.1 or more is at 114 cm⁻¹ (81% Na and 14% Eu), and adds 0.29. The polar vibrations' mean frequency, weighted by what each adds and taken over inverse squares, is 177 cm⁻¹. That leaves out those under 114 cm⁻¹, which together add only 0.06.", "The lowest optical vibration's kinetic energy is 56% O, 23% Eu and 11% C, and the highest one's 72% C and 28% O.", "Where the gap without exact exchange is narrow or closed, as it is here, HSE06's electronic permittivity can be far off.", "For comparison, the crystal was relaxed again and calculated wholly in PBEsol, with a U of 8.8 eV on Eu. Its volume there is 0.5% smaller. Its gap on the k-mesh is then 2.27 eV. That gives a mean electronic permittivity of 2.68 and a static one of 7.89, with the lowest vibration at 71 cm⁻¹. That relaxation, and any run in PBEsol with phonons or Berry phases, count in this record's times, but not in its values.", "The remaining notes are on the crystal's structure and ground state.", "Its Eu has a moment of about 6 μB, which marks it as trivalent, or nearly so. The real trivalent ion has no moment in its ground state, since its orbital moment, which is left out here, cancels its spin. r²SCAN also puts its one empty majority-spin 4f level at or just above the Fermi level, which closes any real gap or makes it far too narrow.", "The magnetic order is undecided, since the lowest states are too close to rank with confidence.", "The gap depends on the order: in r²SCAN and on the same k-points, another state, with opposed spins and no net moment, has a gap that is 0.06 eV wider.", "A distortion to a lower symmetry shifts atoms by up to 0.04 Å, which is averaged out in the structure that is given."]}, "run_times": {"this_property": ["r²SCAN finite-difference Γ-point phonons with their ground state (32 atoms, 96 k-points, spin-polarised): 2.4 h on 16 vCPUs (Intel Xeon).", "r²SCAN single point with Berry-phase polarisation, 97 runs (32 atoms, 144 k-points, spin-polarised): 43 s to 4.7 min each on 16 vCPUs, summing to 3.8 h.", "HSE06 single point (32 atoms, 24 k-points, spin-polarised): 2.5 min on 16 vCPUs (Intel Xeon).", "HSE06 DFPT permittivity and Born charges with their ground state (32 atoms, 24 k-points, further k-points of its own for the field's response, spin-polarised): 23 min on 32 vCPUs (Intel Xeon).", "PBEsol+U single point, 3 runs (spin-polarised): from 31 s to 44 s (both of those: 64 atoms, 12 k-points) on 16 vCPUs (Intel Xeon), summing to 2.0 min.", "PBEsol+U search for the lowest filling of the orbitals (64 atoms, 9 k-points, spin-polarised, light settings): 7.2 min on 16 vCPUs (Intel Xeon).", "PBEsol+U relaxation, 2 runs (64 atoms, spin-polarised): 2.5 min (12 k-points, 8 steps) and 4.7 min (48 k-points, 2 steps) on 16 vCPUs (Intel Xeon).", "PBEsol+U single point with band energies, 2 runs (32 atoms, 96 k-points, spin-polarised): 56 s (bands at 71 k-points) and 84 s (bands at 20 k-points) on 16 vCPUs (Intel Xeon).", "PBEsol+U DFPT Γ-point phonons, permittivity and Born charges with their ground state (32 atoms, 48 k-points, 4×4×4 k-mesh for the field's response in a reduced basis, spin-polarised): 4.0 h on 16 vCPUs (Intel Xeon).", "Together these used 181 vCPU-hours."]}}